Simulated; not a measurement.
{"formula": "Sr8Ag2Al", "space_group": "Cm", "property": "relaxed structure and formation energy", "method": {"name": "r²SCAN", "program": "dft", "known_error": "On alloys and other crystals with few anions or none in our tests, it missed measured formation enthalpies by 0.05 eV per atom and volumes by 1.5% on average. Its competing phases and elements may have used any of our builds. Put on one zero, their energies agreed within 0.13 meV per atom in nine of ten, but about one magnetic run in fifty ended in another state."}, "notes": ["A learned potential took the relaxation's first steps, and DFT finished it. No distortion of lower symmetry was looked for, except any that an order of spins or orbitals brings, so the crystal may be unstable against one.", "The hull is built from a list of measured and predicted phases of these elements, in the same method. Most of those were relaxed by a learned potential and then loosely by DFT, which in a few left the potential's cell as it was.", "In our tests the cohesive energies of 22 transition metals missed by 0.4 eV per atom on average, and a compound carries its elements' errors in proportion.", "The states at the Fermi level are averaged over about 0.1 eV.", "A label such as Sr1 counts that element's sites, in the structure's order.", "The formation energy is relative to fcc Sr (ferromagnetic in r²SCAN, unlike the real metal; the moments lower that metal by about 8 meV per Sr atom), fcc Ag and fcc Al.", "Our list of phases has no other structure of this formula, so none was compared."], "structure": {"cell": {"a": 10.035, "b": 14.753, "c": 6.453, "beta": 105.71}, "sites": [["Sr", "2a", 0, 0, 0], ["Sr", "2a", 0.2708, 0, 0.6275], ["Sr", "4b", 0.1319, 0.2703, 0.8104], ["Sr", "4b", 0.3332, 0.3706, 0.3931], ["Sr", "4b", 0.4365, 0.1295, 0.2118], ["Ag", "4b", 0.1372, 0.1861, 0.3143], ["Al", "2a", 0.6354, 0, 0.9247]], "relaxed_in": "r²SCAN", "before_relaxation": {"source": "a calculated one from the Alexandria database", "space_group": "Cm", "cell": {"a": 9.965, "b": 14.801, "c": 6.588, "beta": 106.95}, "sites": [["Sr", "2a", 0, 0, 0], ["Sr", "2a", 0.274, 0, 0.6306], ["Sr", "4b", 0.1351, 0.2761, 0.8122], ["Sr", "4b", 0.3395, 0.3714, 0.3968], ["Sr", "4b", 0.436, 0.1291, 0.2116], ["Ag", "4b", 0.1401, 0.1872, 0.3154], ["Al", "2a", 0.6369, 0, 0.9551]]}}, "values": {"formation_energy_eV_per_atom": -0.06, "energy_above_hull_meV_per_atom": 95, "cohesive_energy_eV_per_atom": 2.21, "band_gap_eV": 0.0, "states_at_fermi_level_per_eV_per_atom": 0.71, "unenhanced_sommerfeld_coefficient_mJ_per_K2_per_mol_of_atoms": 1.67, "density_g_per_cm3": 3.41, "volume_Å3_per_atom": 41.8, "magnetic_order": "none", "dimensions_of_bonding": 3, "is_polar": true, "nearest_neighbours_Å": {"Sr–Ag": 3.32, "Sr–Al": 3.47}, "neighbours": {"Sr1, Sr2, Sr4 and Sr5": "2 Ag at 3.32 to 3.47 Å, 1 Al at 3.56 to 3.67 Å and 8 Sr at 3.82 to 4.49 Å", "Sr3": "2 Ag at 3.45 and 3.47 Å, 1 Al at 3.47 Å and 8 Sr at 3.94 to 4.49 Å", "Ag": "8 Sr at 3.32 to 3.47 Å [square antiprism]", "Al": "8 Sr at 3.47 to 3.67 Å"}, "lowest_mixture_of_other_formulas": [{"formula": "Sr5Ag2", "space_group": "C2/c", "share_of_atoms": 0.636, "formation_energy_eV_per_atom": -0.168, "structure_is_from": "Alexandria"}, {"formula": "Sr8Al7", "space_group": "P2_13", "share_of_atoms": 0.195, "formation_energy_eV_per_atom": -0.244, "structure_is_from": "the Materials Project"}, {"formula": "Sr", "share_of_atoms": 0.169}], "energy_above_that_mixture_meV_per_atom": 95}, "notes_on_the_results": {"notes": ["No moments survive from a start with parallel spins."]}, "run_times": {"relaxation_and_ground_state": ["The learned potential PET-MAD, first guess at the structure, which DFT may not use (11 atoms): 12 s on 4 vCPUs (AMD EPYC).", "r²SCAN single point, 2 runs (11 atoms): 29 s (80 k-points, light settings) and 2.7 min (24 k-points, spin-polarised) on 4 vCPUs (Intel Xeon).", "r²SCAN single point (11 atoms, 80 k-points, spin-polarised, light settings): 36 s on 16 vCPUs (AMD EPYC).", "r²SCAN relaxation, 2 runs (11 atoms): 40 s (200 k-points, 5 steps) and 60 s (96 k-points, 8 steps) on 16 vCPUs.", "r²SCAN single point with band energies (11 atoms, 96 k-points, bands at 172 k-points): 44 s on 16 vCPUs (Intel Xeon).", "Together these used 62 vCPU-minutes."]}}